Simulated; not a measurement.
{"property": "charge levels of a point defect", "host": "zinc-blende ZnSe", "formula": "ZnSe", "space_group": "F-43m", "defect": "Cl on a site of Se", "symbol": "Cl_Se", "method": "The defects' values and the gaps are calculated by DFT, and not measured. The main ones are the hybrid HSE06's, with r²SCAN's beside them where those were obtained. The program is the DFT code, a plane-wave PAW code, at 420 eV, with one mean-value k-point in each supercell. In every functional the cell is held at r²SCAN's lattice, and the host's sites and the distances between them are r²SCAN's. At each charge r²SCAN relaxed many starts in the small cell (sites, bonds made or broken, spins and random moves), and the best of those in the main cell. HSE06 then relaxed the best few at the charges that might be stable, with further starts where a carrier might settle on one atom. Charged cells have Kumagai and Oba's correction (Phys. Rev. B 89, 195205), by our own code, with the static permittivity. Band edges are the perfect crystal's in the same functional, a hybrid's from a coarse mesh plus r²SCAN's change to a fine one, and they aren't shifted to the measured gap. As a check of the size, r²SCAN's lowest structures were relaxed again in the large cell. There is no spin–orbit coupling, dispersion term or vibrational energy. Each run's spin is collinear and fixed. Open shells with no net spin were tried only on dangling bonds in a covalent crystal, or where some moments had turned over by themselves. Holes on separate anions were mostly tried only with parallel spins, so their net spin is undecided.", "known_error": "Against 60 measured levels of pairs, most of them in Si and none a deep one in an oxide, this method's HSE06 missed by 0.09 eV on average and by at most 0.42, so close levels or spins may be in the wrong order, and 14 of the 60 came out metastable or at or beyond a band's edge. Against 18 measured binding energies HSE06 missed by 0.21 eV on average and by at most 0.74, nearly always binding too strongly. Other functionals' values weren't checked against measurements. Levels in wide-gap oxides and nitrides are probably less sure, since they move with the share of exact exchange. The large cell moved about 95% of r²SCAN's levels and bindings by 0.09 eV or less, though it tends to move a layered host's further. Searching 61 defects again, with three times the random moves, found a lower state in HSE06 for 5 of them, by 0.2 to 0.5 eV, and at 7 of 183 stable charges.", "definitions": "Each charge has the lowest sites, shape and spin that were found for it, so a level may join states on unlike sites. Levels are thermodynamic. Stable charges, structures and unlabelled values are HSE06's. A level at or just beyond an edge is of a localised state, and may lie inside the real gap, above all where HSE06's is too narrow. Another functional's values are for the same charges, from its own valence band, and may lie outside its own gap. They're left out where no such state was obtained in it, or its lowest isn't counted. A state isn't counted if a carrier has over 30% of its weight spread on the far half of the atoms, so shallow, hydrogen-like levels are missing, and such a donor or acceptor shows as charged across the gap. Nor is one in which the host breaks down at an extreme charge, by joining its anions with more holes than the parts bring or by further atoms leaving their sites, though most that have a milder charge's shape do count, as do most pairs with v_O at +2. Such states weren't searched in full. A state's energy is its cell's less the perfect cell's, with its electrons exchanged at the valence band's top and no reservoir for its atoms. Its nearest atoms are in Å from its middle. An atom's moment is the spin in its share of the cell, which can be a neighbour's dangling bond's. A small v is a vacancy.", "notes_with_values_in_HSE06_unless_they_name_another_method": [], "band_gap_eV": {"HSE06": 2.42, "r2SCAN": 1.87}, "stable_charges_in_HSE06": [1], "charge_transition_levels": [], "states": [{"method": "HSE06", "charge": 1, "stable_for_fermi_levels_eV": [0.0, 2.42], "net_spin_μB": 0, "structure": "One Cl lies on a 4-fold site of Se, with 4 Zn at 2.62 to 2.63 Å.", "energy_eV": {"HSE06": 4389.169}, "of_which_Kumagai_Oba_correction_eV": 0.103, "nearest_atoms": ["Cl 0.00 0.00 0.00", "Zn 1.51 1.51 -1.51", "Zn -1.52 -1.52 -1.52", "Zn -1.52 1.51 1.52", "Zn 1.52 -1.52 1.52"]}, {"method": "HSE06", "charge": -1, "stable_for_fermi_levels_eV": null, "net_spin_μB": 0, "structure": "One Zn lies between the sites, with 1 Zn at 2.39 Å, 2 Se at 2.53 Å and 1 Cl at 2.77 Å. One Cl lies 0.89 Å from a 4-fold site of Se, with 3 Zn at 2.34 to 2.77 Å. A 4-fold site of Zn is empty, 1.23 Å from the Zn and 2.87 Å from the Cl. Those two atoms are 2.77 Å apart.", "energy_eV": {"HSE06": 4394.513}, "of_which_Kumagai_Oba_correction_eV": 0.145}], "search": {"charges_tried": [-1, 0, 1, 2, 3], "r2SCAN_relaxations_in_the_small_cell": 210, "r2SCAN_relaxations_in_the_main_cell": 16, "HSE06_relaxations": 3}, "host_crystal": {"lattice": "relaxed in r²SCAN", "primitive_cell_Å": ["2.8330 -2.8330 0.0000", "-2.8330 0.0000 -2.8330", "2.8330 2.8330 0.0000"], "atoms_Å": ["Zn 0.0000 0.0000 0.0000", "Se 1.4165 -1.4165 -1.4165"], "static_permittivity_in_r2SCAN_xx_yy_zz": [9.5, 9.5, 9.5], "supercells": {"small": {"atoms": 64, "nearest_image_Å": 11.3}, "main": {"atoms": 216, "nearest_image_Å": 17.0, "matrix": [[-3, 0, 3], [-3, 0, -3], [-3, -6, -3]], "k_point": [0.23, -0.23, -0.25]}, "large": {"atoms": 440, "nearest_image_Å": 23.7}}}, "run_times": ["search of many r²SCAN relaxations, four at a time, in the small cell, 5 runs (64 atoms): 548 to 2,101 s each on 16 vCPUs (AMD EPYC).", "r²SCAN relaxation, in the main cell: 73 s on 32 vCPUs (AMD EPYC).", "r²SCAN relaxation, in the main cell, 16 runs: 6 to 23 s each on one H100.", "HSE06 band edges, in the primitive cell (2 atoms): 11 s on 32 vCPUs (AMD EPYC).", "r²SCAN band edges, in the primitive cell, 2 runs (2 atoms): 5 to 31 s each on 32 vCPUs (AMD EPYC).", "HSE06 relaxation, in the main cell, 4 runs: 16 to 65 s each on one H100.", "r²SCAN relaxation, in the large cell, 3 runs: 13 to 22 s each on one H100."]}